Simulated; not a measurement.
{"formula": "NdB3O6", "space_group": "C2/c", "property": "point defect", "of": {"defect": "Co on Nd's site"}, "method": {"name": "HSE06 supercell at one k-point, with the atoms held where r²SCAN left them after a search in PBEsol, and corrected for its size", "program": "VASP 6.6.1, with our DFT code for the band gap and the permittivities, and pydefect 0.10.1 for the correction", "known_error": "Twelve levels of V to Ni in five semiconductors, none an oxide or halide, lay 0.2 eV too near the valence band on average and up to 0.75."}, "notes": ["Charges from +2 to −4 were calculated, in a supercell of 80 atoms whose images lie 9.8 Å apart. There, at one mean-value k-point, away from Γ, VASP relaxed 43 defect structures with PBEsol, and then, with r²SCAN, the best at each charge that the defect held. A relaxation stops, often at its first step in the second functional, once it is predicted to gain under 4 meV more in the first or 8 meV in the second, and that gain is counted. One that runs out of steps may have up to 50 meV left. The size correction (after Kumagai and Oba) uses a static permittivity of 7.7 to 8.6 by axis.", "Where Co has a partly filled d or f shell, its levels are less sure, since its structures and spins come from semilocal functionals, and a hybrid too can misplace such a shell.", "An electron that might trap itself beside it wasn't sought. Only the nearest neighbours are listed, so longer bonds may be left out.", "The remaining notes are on the crystal's structure and ground state.", "A real form can lie above another if it is made at high pressure or temperature. DFT can also misrank two forms, as r²SCAN puts rutile above anatase, and hcp Co above bcc.", "Nd is calculated as trivalent, with its 4f electrons held in the core, so their moment and levels are left out. Its PAW file is pslibrary's, regenerated with an added f projector that was set by agreement with VASP.", "The gap in r²SCAN is usually too narrow, but the 4f levels that are left out, above all Pr's and Tb's, can really lie inside a wide gap, and make the real one narrower still."], "caution": "Some of these results are doubtful; see the notes after them.", "structure": {"cell": {"a": 9.8, "b": 8.102, "c": 6.37, "beta": 126.56}, "sites": [["Nd", "4e", 0, 0.1984, 0.25], ["B", "4e", 0, 0.7791, 0.25], ["B", "8f", 0.2254, 0.433, 0.0839], ["O", "8f", 0.1022, 0.3123, 0.9926], ["O", "8f", 0.1056, 0.1118, 0.712], ["O", "8f", 0.2006, 0.4121, 0.5009]], "relaxed_in": "r²SCAN", "starting_structure": "a measured one from the Crystallography Open Database"}, "values": {"host_band_gap_eV": 7.38, "stable_charges": [1, 0, -1, -2, -4], "transition_levels": [{"charges": "+1/0", "above_valence_band_eV": 0.39, "below_conduction_band_eV": 6.99}, {"charges": "0/-1", "above_valence_band_eV": 1.01, "below_conduction_band_eV": 6.38}, {"charges": "-1/-2", "above_valence_band_eV": 5.63, "below_conduction_band_eV": 1.75}, {"charges": "-2/-4", "above_valence_band_eV": 6.3, "below_conduction_band_eV": 1.08}]}, "ground_state": {"method": "r²SCAN", "program": "our DFT code", "energy_above_hull_meV_per_atom": 11, "magnetic_order_without_4f_moments": "none"}, "notes_on_the_results": {"notes": ["VASP then ran HSE06 on six of the defect's structures and on the perfect cell, with the atoms held. Those are the states that were stable in r²SCAN or might become so, with any other spin that lay lowest in PBEsol but that neither of the two could hold, and the hybrid hasn't tested any other charge. The valence-band top is the perfect cell's highest level, moved by r²SCAN's step from its k-point to the true top, and the gap of 7.4 eV is HSE06's by our DFT code. The 4f electrons of Nd are held in the core, so any band edge, level or trapping that they would bring is left out.", "As the Fermi level rises through the gap, the defect's charge goes from +1 to 0, then −1, then −2, then −4. (+1/0) lies 0.39 eV above the valence-band top and 6.99 eV below the conduction-band bottom. (0/−1) lies 1.01 eV above the valence-band top and 6.38 eV below the conduction-band bottom. (−1/−2) lies 5.63 eV above the valence-band top and 1.75 eV below the conduction-band bottom. (−2/−4) lies 6.30 eV above the valence-band top and 1.08 eV below the conduction-band bottom. It takes more than one electron at once (negative U), and there the charge −3 lies 0.77 eV higher.", "Counting from the valence-band top, the study from r²SCAN's energies, in the same gap, has (0/−1) at 1.68 eV; (−1/−2) at 5.44 eV; (−2/−4) at 6.15 eV.", "At a charge of 0, with four unpaired electrons and 81% of the atoms' spin on one Co, it has 5 O at 1.87 to 2.59 Å, where Nd had 10 O at 2.38 to 2.78 Å (of which 5 O are now 2.85 to 3.61 Å away), and lies 0.8 Å off the site. At a charge of −1, with three unpaired electrons and 95% of the atoms' spin on one Co, it has 6 O at 1.96 to 2.69 Å, where Nd had 10 O at 2.38 to 2.78 Å (of which 4 O are now 2.93 to 3.50 Å away), and lies 0.7 Å off the site. At a charge of +1, with five unpaired electrons and 65% of the atoms' spin on one Co, it has 5 O at 1.85 to 2.64 Å, where Nd had 10 O at 2.38 to 2.78 Å (of which 5 O are now 2.85 to 3.68 Å away), and lies 0.9 Å off the site. At a charge of −2, with two unpaired electrons and 97% of the atoms' spin on one Co, it has 4 O at 1.99 to 2.66 Å, where Nd had 10 O at 2.38 to 2.78 Å (of which 6 O are now 2.78 to 3.61 Å away), and lies 0.8 Å off the site. At a charge of −4, with two unpaired electrons and 93% of the atoms' spin on one Co, it has 4 O at 2.06 to 2.58 Å and 2 B at 2.12 Å, where Nd had 10 O at 2.38 to 2.78 Å (of which 6 O are now 3.14 to 4.33 Å away), and lies 1.5 Å off the site, and one O atom has moved 1.7 Å off its site.", "At a charge of +1, HSE06 leaves a force of 2.0 eV/Å, net of any in the perfect cell, on an atom, so that state might gain up to some tenths of an eV by relaxing.", "In the study in r²SCAN, the last hole at a charge of +1 is bound hardly more deeply, if at all, than one that traps itself in the perfect crystal, which gains 0.61 eV with its self-interaction avoided. So it may belong or pass to the host, and that charge may not be stable. In the study in r²SCAN, the last electron at a charge of −4 is bound hardly more deeply, if at all, than one that traps itself in the perfect crystal, which gains 1.26 eV with its self-interaction avoided. So it may belong or pass to the host, and that charge may not be stable. HSE06 often makes so wide a gap too narrow, by a few tenths of an eV or, in the widest, by over 2 eV, so levels may lie further from one edge or both than is given, and one just inside the true gap may be missed.", "The remaining notes are on the crystal's structure and ground state.", "The crystal lies 11 meV per atom above another structure of this formula, one from the Materials Project in space group Pnma."]}, "run_times": {"this_property": ["Our DFT code, r²SCAN single point (20 atoms, 48 k-points): 6 s on 4 vCPUs (AMD EPYC).", "Our DFT code, HSE06 single point with band energies (20 atoms, 3×3×3 k-mesh, bands at 5 k-points): 58 s on 16 vCPUs (AMD EPYC).", "Our DFT code, r²SCAN single point with band energies (20 atoms, 100 k-points, bands at 4 k-points): 16 s on 4 vCPUs (AMD EPYC).", "Our DFT code, r²SCAN DFPT Γ-point phonons, permittivity and Born charges with their ground state (20 atoms, 48 k-points): 4.6 min on 16 vCPUs (AMD EPYC).", "pydefect, finite-size charge corrections, 52 runs: 1 to 3 s each on 4 vCPUs, summing to 1.9 min.", "Its runs, timed or not, include those on the perfect crystal, and the semilocal search for the defect's structures."]}}